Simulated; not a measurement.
{"material": "amorphous SiO₂/largely crystalline HfO₂ with an oxide layer of 75% Be and 25% Ca", "family": "dipole layers between amorphous silica and largely crystalline hafnia", "design": {"dopant": "Be", "codopant": "Ca", "share": 25}, "added_cations_1e14_per_cm2": {"Be": 5.44, "Ca": 1.81}, "method": "Learned potentials made this structure. NEP89 quenched the two films, and PET-MAD relaxed them, and then, with every mass set to 25 u, melted the middle of the stack at 5000 K, held it at 3200 K for 4.5 ps, cooled it to 1400 K in 9 ps and then to 100 K, and relaxed it. r²SCAN at 500 eV (PAW, Γ point, dipole correction) then relaxed it for up to 12 steps, towards 0.12 eV/Å. Atoms tagged 0 stayed where the potentials put them, and those tagged 2 moved as one body. The undoped stacks' and crystalline oxides' values were calculated beforehand in the DFT code, with the same PAW files. A threshold shift is the vacuum step of a blank, which is the same stack with a layer of HfO₂, less this stack's.", "check_against_measurements": "This method missed its check: for six elements, differences between mean shifts were 0.32 V off, where 0.25 was allowed and predicting no change gives 0.44. That supports a large change's direction, and not its size. The other quantities are unchecked. No measured shift was compared for Be. No measured shift was compared for Ca.", "limits": "There is no silicon channel, gate metal or fixed charge, and the layer was put at the interface by hand. The potentials have no explicit long-range electrostatics. PET-MAD's energies favour large dipoles more than r²SCAN's do, so it probably exaggerates differences between layers. The slab's free faces can set its gap. The melt's height is fixed by an assumed volume for each oxide, which the added thickness mostly repeats.", "note": "This is one small glass. Its step scatters from glass to glass by 0.6 to 1.2 V, depending on the layer, so only the mean of many is a prediction. A state's shares are as the DFT code divides it among the atoms, and another division would give other shares.", "zero_of_the_shifts": "The blank only adds HfO₂ to HfO₂, which should shift nothing, yet its vacuum step lies 0.26 ± 0.05 V from that of the stack with no layer, for an unknown cause. So the zero of these shifts is unsure by about that much, and those from the blank were mostly more negative than the measured ones. This layer's mean shift is negative from the blank and positive from the stack with no layer, so the calculation doesn't show which way it moves a threshold.", "threshold_shift_of_all_cells_V": {"mean": -0.222, "standard_error": 0.069, "cells": 128, "mean_from_the_stack_with_no_layer": 0.042}, "r2SCAN": {"vacuum_step_hafnia_less_silica_eV": -0.783, "slab_gap_eV": 4.548, "highest_filled_state_shares": {"O": 0.95, "Si": 0.0, "Hf": 0.05, "Ca": 0.0, "Be": 0.0}, "lowest_empty_state_shares": {"O": 0.39, "Si": 0.0, "Hf": 0.61, "Ca": 0.0, "Be": 0.0}, "threshold_shift_V": -0.844, "largest_force_left_eV_per_angstrom": 0.087, "dopants": {"Be": {"effective_coordination_number": 3.35, "oxygen_bond_angstrom": 1.599, "share_of_its_oxygens_on_Si": 0.5, "share_of_its_oxygens_on_Hf": 0.56}, "Ca": {"effective_coordination_number": 4.62, "oxygen_bond_angstrom": 2.296, "share_of_its_oxygens_on_Si": 0.5, "share_of_its_oxygens_on_Hf": 0.5}}, "Si_O_Si_bridges": 42, "oxygens_on_one_Si": 12, "O_O_bonds": 0}, "structure_from_the_learned_potentials": {"cell_angstrom": [10.5, 10.5, 28.0], "elements": "O O O Si O Si Si Si O O O O O O Si O Si Si O O O O O O Si O Si O O Si Si Si O Si O O O Si Si O O O O O O O O Si O O O Si O Si O O O O O O Si O Si O Si O Si O Si O Si O O O O O O O Hf O O O O O O Hf Hf Hf O Hf O Hf O O Hf O O O O O O O O O O Hf O O Hf O O O O Hf O Hf Hf O O O O Hf O Hf O O Hf O O O Hf Hf O O Hf Hf Hf Hf O Hf Hf O O Hf Ca Be Be Be Be O O O Be O O O O O Ca Be", "tags": "1010001111111110011110001100010101011111001110111010111000000010011100001121121121221222111112221212112112221122111122222121122111112122222122211111111111111111", "positions_angstrom": [[9.892, 2.322, 13.571], [4.009, 0.845, 5.829], [3.188, 3.463, 10.618], [4.506, 9.771, 5.944], [3.148, 3.468, 6.296], [2.521, 4.906, 6.893], [3.452, 4.878, 9.862], [8.878, 3.016, 9.325], [9.463, 5.875, 10.678], [1.836, 3.063, 14.293], [6.474, 4.827, 16.712], [4.132, 6.564, 13.712], [4.953, 5.356, 10.339], [8.992, 7.476, 12.678], [6.695, 2.635, 11.493], [4.399, 2.02, 8.189], [7.486, 9.611, 6.135], [4.729, 1.074, 9.559], [7.517, 3.127, 10.165], [2.127, 7.858, 12.413], [5.785, 9.795, 16.991], [7.993, 0.663, 5.994], [10.472, 0.589, 6.378], [8.596, 8.468, 5.721], [8.368, 2.024, 14.013], [9.255, 8.399, 10.201], [9.773, 7.464, 6.277], [3.448, 8.718, 5.233], [9.188, 4.302, 8.406], [2.535, 7.479, 10.917], [3.411, 1.947, 6.891], [8.626, 7.216, 11.133], [0.634, 7.739, 5.387], [2.972, 1.99, 11.427], [2.069, 1.305, 7.55], [1.458, 8.139, 9.892], [1.577, 6.702, 14.549], [9.761, 4.536, 11.559], [1.309, 5.717, 15.779], [1.444, 1.918, 11.942], [2.666, 6.396, 6.185], [0.243, 10.16, 8.774], [8.629, 4.657, 12.743], [3.285, 0.848, 10.311], [2.424, 5.875, 10.627], [9.349, 5.873, 6.204], [5.616, 10.186, 9.581], [2.815, 7.556, 13.869], [9.919, 3.237, 10.568], [8.902, 1.745, 8.272], [5.524, 1.901, 10.683], [9.834, 4.478, 6.918], [6.96, 7.069, 11.058], [0.822, 2.881, 13.11], [3.904, 2.031, 12.735], [1.863, 9.152, 7.073], [10.144, 7.732, 7.854], [6.03, 9.548, 5.362], [9.42, 3.087, 6.112], [0.948, 4.583, 7.066], [9.185, 1.55, 6.672], [3.348, 5.159, 8.25], [5.474, 6.898, 10.389], [7.209, 9.273, 7.698], [2.166, 7.961, 5.958], [7.549, 1.705, 12.585], [0.037, 8.587, 9.199], [0.623, 4.398, 12.448], [1.078, 0.036, 7.434], [4.611, 9.432, 7.542], [5.838, 8.989, 8.496], [5.655, 7.423, 8.884], [0.314, 2.554, 17.135], [1.161, 6.528, 17.214], [1.593, 4.33, 22.715], [4.355, 3.338, 14.952], [8.678, 6.325, 17.729], [4.032, 0.821, 22.765], [9.623, 0.898, 17.251], [8.233, 0.916, 18.706], [1.628, 2.584, 20.758], [8.34, 2.872, 17.015], [1.592, 0.83, 22.711], [6.844, 7.825, 22.716], [0.248, 8.05, 19.13], [5.469, 4.324, 21.242], [0.221, 4.327, 21.24], [8.137, 6.073, 22.34], [10.264, 5.14, 15.6], [7.064, 2.594, 18.708], [0.433, 0.854, 19.086], [2.622, 6.217, 18.738], [5.625, 4.17, 19.105], [4.034, 4.323, 22.766], [5.469, 0.822, 21.243], [9.282, 0.826, 22.767], [6.128, 3.87, 12.368], [1.63, 9.575, 20.757], [5.829, 2.452, 17.015], [9.285, 4.325, 22.765], [8.518, 0.889, 15.19], [4.55, 0.588, 15.034], [9.601, 2.578, 20.95], [3.092, 2.461, 16.843], [0.447, 4.236, 19.074], [8.136, 9.573, 22.341], [9.606, 9.578, 20.952], [4.352, 2.573, 20.952], [6.874, 9.679, 18.644], [8.144, 4.308, 19.052], [6.879, 6.076, 20.756], [9.604, 6.076, 20.946], [3.006, 8.126, 18.824], [4.462, 4.178, 17.128], [2.578, 4.775, 16.06], [9.593, 4.382, 17.652], [8.134, 2.575, 22.342], [4.354, 9.572, 20.949], [6.88, 9.57, 20.758], [6.844, 4.327, 22.712], [1.594, 7.824, 22.709], [4.55, 0.865, 17.102], [1.63, 6.072, 20.753], [9.87, 7.926, 17.289], [9.158, 7.797, 15.375], [4.354, 6.073, 20.949], [0.218, 0.829, 21.242], [5.666, 0.871, 19.085], [0.464, 9.754, 17.013], [3.029, 4.155, 18.723], [1.693, 9.588, 18.69], [1.801, 2.518, 18.537], [9.286, 7.823, 22.762], [4.433, 6.084, 17.824], [0.221, 7.824, 21.237], [5.472, 7.822, 21.242], [2.885, 6.072, 22.338], [2.884, 2.574, 22.341], [4.034, 7.822, 22.766], [6.73, 5.877, 18.512], [2.886, 9.572, 22.34], [6.878, 2.573, 20.759], [6.841, 0.824, 22.712], [8.857, 6.272, 14.212], [3.994, 4.404, 13.003], [7.056, 3.436, 16.127], [4.32, 1.902, 14.225], [4.524, 9.513, 14.61], [7.112, 4.456, 13.416], [2.984, 0.618, 18.417], [6.237, 7.798, 19.051], [6.873, 6.004, 14.077], [5.612, 7.084, 14.03], [8.439, 9.319, 17.427], [4.168, 7.781, 10.873], [5.728, 8.582, 14.257], [3.139, 8.881, 14.667], [7.507, 3.322, 14.61], [7.452, 9.399, 15.282], [2.784, 3.272, 15.444]]}, "structure_after_r2SCAN": {"cell_angstrom": [10.5, 10.5, 28.0], "elements": "O O O Si O Si Si Si O O O O O O Si O Si Si O O O O O O Si O Si O O Si Si Si O Si O O O Si Si O O O O O O O O Si O O O Si O Si O O O O O O Si O Si O Si O Si O Si O Si O O O O O O O Hf O O O O O O Hf Hf Hf O Hf O Hf O O Hf O O O O O O O O O O Hf O O Hf O O O O Hf O Hf Hf O O O O Hf O Hf O O Hf O O O Hf Hf O O Hf Hf Hf Hf O Hf Hf O O Hf Ca Be Be Be Be O O O Be O O O O O Ca Be", "tags": "1010001111111110011110001100010101011111001110111010111000000010011100001121121121221222111112221212112112221122111122222121122111112122222122211111111111111111", "positions_angstrom": [[9.665, 2.289, 13.447], [4.009, 0.845, 5.829], [3.057, 3.449, 10.524], [4.506, 9.771, 5.944], [3.148, 3.468, 6.296], [2.521, 4.906, 6.893], [3.407, 4.877, 9.852], [8.845, 3.021, 9.329], [9.529, 5.899, 10.73], [1.587, 2.629, 14.369], [6.157, 4.943, 16.623], [3.886, 6.583, 13.749], [4.916, 5.338, 10.32], [8.909, 7.559, 12.651], [6.593, 2.658, 11.449], [4.399, 2.02, 8.189], [7.486, 9.611, 6.135], [4.676, 1.06, 9.553], [7.452, 3.094, 10.122], [2.045, 7.935, 12.352], [5.478, 9.921, 16.92], [7.993, 0.663, 5.994], [10.472, 0.589, 6.378], [8.596, 8.468, 5.721], [8.16, 2.083, 13.979], [9.26, 8.401, 10.178], [9.773, 7.464, 6.277], [3.448, 8.718, 5.233], [9.188, 4.302, 8.406], [2.526, 7.491, 10.9], [3.411, 1.947, 6.891], [8.63, 7.222, 11.11], [0.634, 7.739, 5.387], [2.83, 1.991, 11.35], [2.069, 1.305, 7.55], [1.485, 8.12, 9.82], [1.261, 6.787, 14.446], [9.736, 4.548, 11.622], [0.981, 5.815, 15.688], [1.3, 1.854, 11.853], [2.666, 6.396, 6.185], [0.243, 10.16, 8.774], [8.54, 4.743, 12.736], [3.214, 0.83, 10.267], [2.414, 5.875, 10.664], [9.349, 5.873, 6.204], [5.592, 10.188, 9.581], [2.579, 7.594, 13.861], [9.84, 3.267, 10.602], [8.902, 1.745, 8.272], [5.414, 1.93, 10.666], [9.834, 4.478, 6.918], [6.974, 7.016, 10.995], [0.672, 2.723, 13.097], [3.738, 2.114, 12.664], [1.863, 9.152, 7.073], [10.144, 7.732, 7.854], [6.03, 9.548, 5.362], [9.42, 3.087, 6.112], [0.948, 4.583, 7.066], [9.185, 1.55, 6.672], [3.348, 5.159, 8.25], [5.47, 6.87, 10.375], [7.209, 9.273, 7.698], [2.166, 7.961, 5.958], [7.343, 1.707, 12.577], [0.045, 8.587, 9.191], [0.573, 4.301, 12.54], [1.078, 0.036, 7.434], [4.611, 9.432, 7.542], [5.838, 8.989, 8.496], [5.655, 7.423, 8.884], [-0.007, 2.681, 17.089], [0.866, 6.648, 17.108], [1.229, 4.467, 22.642], [4.032, 3.424, 14.882], [8.337, 6.454, 17.643], [3.668, 0.958, 22.692], [9.308, 1.018, 17.224], [7.881, 1.046, 18.646], [1.264, 2.72, 20.685], [8.014, 2.997, 16.972], [1.228, 0.967, 22.638], [6.48, 7.961, 22.643], [-0.079, 8.151, 19.056], [5.105, 4.461, 21.169], [-0.143, 4.463, 21.167], [7.773, 6.21, 22.267], [9.928, 5.262, 15.534], [6.716, 2.728, 18.638], [0.087, 0.978, 19.022], [2.277, 6.362, 18.672], [5.274, 4.31, 19.012], [3.67, 4.46, 22.693], [5.105, 0.959, 21.17], [8.918, 0.963, 22.694], [6.047, 3.93, 12.278], [1.266, 9.711, 20.684], [5.519, 2.568, 16.925], [8.921, 4.462, 22.692], [8.277, 0.989, 15.188], [4.22, 0.657, 15.002], [9.236, 2.714, 20.877], [2.813, 2.579, 16.831], [0.101, 4.378, 19.01], [7.772, 9.71, 22.268], [9.242, 9.715, 20.879], [3.988, 2.71, 20.879], [6.54, 9.802, 18.576], [7.802, 4.447, 18.995], [6.515, 6.212, 20.683], [9.24, 6.212, 20.873], [2.682, 8.262, 18.783], [4.132, 4.321, 17.032], [2.178, 4.789, 15.904], [9.252, 4.509, 17.595], [7.77, 2.712, 22.269], [3.99, 9.709, 20.876], [6.516, 9.706, 20.686], [6.48, 4.464, 22.639], [1.23, 7.96, 22.636], [4.227, 0.991, 17.068], [1.266, 6.208, 20.68], [9.554, 8.052, 17.218], [8.824, 7.943, 15.315], [3.99, 6.209, 20.876], [-0.146, 0.965, 21.169], [5.315, 1.006, 19.008], [0.138, 9.868, 16.957], [2.676, 4.31, 18.638], [1.363, 9.714, 18.633], [1.473, 2.659, 18.482], [8.922, 7.96, 22.689], [4.056, 6.223, 17.685], [-0.143, 7.961, 21.164], [5.108, 7.959, 21.169], [2.521, 6.209, 22.265], [2.52, 2.711, 22.268], [3.67, 7.959, 22.693], [6.407, 6.01, 18.428], [2.521, 9.708, 22.267], [6.514, 2.71, 20.686], [6.477, 0.96, 22.639], [8.607, 6.396, 14.179], [3.929, 4.462, 12.91], [6.758, 3.542, 16.056], [3.963, 1.964, 14.188], [4.237, 9.57, 14.635], [6.989, 4.528, 13.345], [2.638, 0.744, 18.378], [5.903, 7.922, 18.97], [6.638, 6.078, 13.964], [5.356, 7.139, 14.022], [8.123, 9.43, 17.396], [4.17, 7.754, 10.883], [5.446, 8.643, 14.239], [2.873, 8.895, 14.706], [7.316, 3.407, 14.55], [7.137, 9.532, 15.242], [2.469, 3.285, 15.395]]}, "run_times": ["melt and quench of 2 cells with the learned potential PET-MAD, 64 runs (160 atoms): 3,147 to 11,234 s each on 4 vCPUs (AMD EPYC, Intel Xeon).", "r²SCAN relaxation, 128 runs (160 atoms): 100 to 1,109 s each on 16 vCPUs (AMD EPYC, Intel Xeon).", "HSE06 single point, 4 runs (160 atoms): 388 to 697 s each on 16 vCPUs (AMD EPYC, Intel Xeon)."]}